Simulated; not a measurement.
{"formula": "Mg2Sn", "space_group": "Fm-3m", "property": "spin–orbit splittings at the band edges", "method": {"name": "r²SCAN with spin–orbit coupling", "program": "dft", "known_error": "In our tests on 11 semiconductors with no atom heavier than tellurium, r²SCAN's split-off energies were typically 5% under the measured ones (in Carrier and Wei, arXiv:cond-mat/0403409), while its gaps are usually too narrow, and its spin splittings have had only one test against measurement (Sakano et al., arXiv:1205.3005)."}, "notes": ["The bands, and so the gap, were made self-consistent with spin–orbit coupling, with no atom moved.", "The remaining notes are on the crystal's structure and ground state.", "With spin–orbit coupling a gap in r²SCAN is usually too narrow, so it needn't be nearer the real one than the gap without."], "caution": "The crystal's structure or ground state is in some doubt; see the notes after the results.", "values": {"r²SCAN_gap_without_the_coupling_eV": 0.2, "r²SCAN_gap_with_the_coupling_eV": 0.0}, "measured": ["The measured band gap is 0.35 eV, an indirect gap, extrapolated to 0 K, taken here to be of the form with space group Fm-3m (quoted by Zaitsev et al., Thermoelectrics for Power Generation - A Look at Trends in the Technology, 2016).", "A measured gap includes the effects of vibrations and of spin–orbit coupling, which usually narrow it, and an optical one is lower again by the exciton's binding. Where the gap is indirect, a value that isn't said to be direct or indirect may be the lowest direct gap.", "Measured: band gap 0.21 eV (antifluorite, 298 K).", "Measured: band gap 0.33 eV (0 K, indirect)."], "structure": {"cell": {"a": 6.761}, "sites": [["Mg", "8c", 0.25, 0.25, 0.25], ["Sn", "4a", 0, 0, 0]], "relaxed_in": "r²SCAN", "starting_structure": "a measured one from the Crystallography Open Database"}, "ground_state": {"method": "r²SCAN", "program": "dft", "energy_above_hull_meV_per_atom": 0, "magnetic_order": "none"}, "notes_on_the_results": {"notes": ["With the coupling any gap is under 0.05 eV in this functional, so there are no band edges to tell of.", "The remaining notes are on the crystal's structure and ground state.", "In r²SCAN, a gap as narrow as this crystal's is often half the real one, or less."]}, "run_times": {"this_property": ["r²SCAN+SOC single point with band energies (3 atoms, 6×6×6 k-mesh, with a search for the band edges): 10 s on 4 vCPUs (Intel Xeon)."]}}